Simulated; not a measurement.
{"formula": "V6AlSn", "space_group": "Pm-3", "property": "relaxed structure and formation energy", "method": {"name": "r²SCAN", "program": "dft", "known_error": "On magnetic metals in our tests, it missed measured formation enthalpies by 0.08 eV per atom and volumes by 2% on average. Its competing phases and elements may have used any of our builds. Put on one zero, their energies agreed within 0.13 meV per atom in nine of ten, but about one magnetic run in fifty ended in another state."}, "notes": ["A learned potential took the relaxation's first steps, and DFT finished it. No distortion of lower symmetry was looked for, except any that an order of spins or orbitals brings, so the crystal may be unstable against one.", "The values with spin–orbit coupling rest on a further run, with no atom moved and the spins started along c. All the others leave it out.", "The hull is built from a list of measured and predicted phases of these elements, in the same method. Most of those were relaxed by a learned potential and then loosely by DFT, which in a few left the potential's cell as it was.", "In our tests the cohesive energies of 22 transition metals missed by 0.4 eV per atom on average, and a compound carries its elements' errors in proportion.", "The states at the Fermi level are averaged over about 0.1 eV.", "The formation energy is relative to bcc V, fcc Al and grey Sn.", "Our list of phases has no other structure of this formula, so none was compared.", "The relaxed crystal is itself among the listed phases, one from the Materials Project.", "r²SCAN puts grey tin, the reference for Sn, about 0.1 eV per atom too far below white tin, the metal (against the real difference in Mehl et al., arXiv:2010.07168). So a metal's formation energy can be about 0.1 eV too high for each Sn atom, as our fit to measured intermetallics also finds, with a wide scatter. That changes its energy above the hull only where elemental Sn is a competing phase.", "r²SCAN can give a metal moments that are too large, or that the real one lacks, and can choose the wrong order."], "caution": "Some of these results are doubtful; see the notes after them.", "structure": {"cell": {"a": 4.94}, "sites": [["V", "6f", 0.2429, 0, 0.5], ["Al", "1a", 0, 0, 0], ["Sn", "1b", 0.5, 0.5, 0.5]], "relaxed_in": "r²SCAN", "before_relaxation": {"source": "a calculated one from the Materials Project", "space_group": "Pm-3", "cell": {"a": 4.865}, "sites": [["V", "6f", 0.2366, 0, 0.5], ["Al", "1a", 0, 0, 0], ["Sn", "1b", 0.5, 0.5, 0.5]]}}, "values": {"formation_energy_eV_per_atom": -0.153, "energy_above_hull_meV_per_atom": 59, "cohesive_energy_eV_per_atom": 4.51, "band_gap_eV": 0.0, "states_at_fermi_level_per_eV_per_atom": 0.81, "unenhanced_sommerfeld_coefficient_mJ_per_K2_per_mol_of_atoms": 1.91, "density_g_per_cm3": 6.22, "volume_Å3_per_atom": 15.07, "magnetic_order": "antiferromagnetic", "kind_of_order_is_decided_in_this_method": true, "net_moment_μB_per_formula_unit": 0.0, "formation_energy_with_spin_orbit_eV_per_atom": -0.153, "band_gap_with_spin_orbit_eV": 0.0, "states_at_fermi_level_with_spin_orbit_per_eV_per_atom": 0.81, "dimensions_of_bonding": 3, "is_polar": false, "nearest_neighbours_Å": {"V–V": 2.4, "V–Al": 2.75, "V–Sn": 2.78}, "neighbours": {"V": "10 V (1 at 2.40, 1 at 2.54 and 8 at 3.03 Å), 2 Al at 2.75 Å and 2 Sn at 2.78 Å", "Al": "12 V at 2.75 Å [distorted icosahedron]", "Sn": "12 V at 2.78 Å [icosahedron]"}, "lowest_mixture_of_other_formulas": [{"formula": "V3Al", "space_group": "Fm-3m", "share_of_atoms": 0.5, "formation_energy_eV_per_atom": -0.278, "structure_is_from": "our own calculations"}, {"formula": "V3Sn", "space_group": "Pm-3n", "share_of_atoms": 0.5, "formation_energy_eV_per_atom": -0.147, "structure_is_from": "the Materials Project"}], "energy_above_that_mixture_meV_per_atom": 59}, "notes_on_the_results": {"notes": ["In its magnetic order, a distortion strains the crystal by up to 0.6% and shifts atoms by up to 0.05 Å, which is averaged out in the structure that is given."]}, "run_times": {"relaxation_and_ground_state": ["The learned potential PET-OMat, first guess at the structure, which DFT may not use (8 atoms): 10 s on 4 vCPUs (Intel Xeon).", "r²SCAN single point, 4 runs (spin-polarised): from 5 s (8 atoms, 5×5×5 k-mesh) to 74 s (16 atoms, 216 k-points, light settings) on 4 vCPUs, summing to 99 s.", "r²SCAN relaxation (8 atoms, 432 k-points, spin-polarised, 6 steps): 14 s on 16 vCPUs (AMD EPYC).", "r²SCAN single point, 10 runs (8 atoms): from 7 s (5×5×5 k-mesh, spin-polarised) to 44 s (432 k-points, spin-polarised, light settings) on 4 vCPUs (AMD EPYC), summing to 3.3 min.", "r²SCAN single point, 7 runs (spin-polarised): from 6 s (16 atoms, 6×6×6 k-mesh, light settings) to 18 s (8 atoms, 686 k-points) on 16 vCPUs (AMD EPYC), summing to 87 s.", "r²SCAN single point (8 atoms, 432 k-points, spin-polarised, light settings): 8.0 min on 4 vCPUs (AMD EPYC).", "r²SCAN relaxation, 2 runs (8 atoms, 432 k-points, spin-polarised): 13 s (7 steps) and 33 s (10 steps) on 16 vCPUs (AMD EPYC).", "r²SCAN single point with band energies (8 atoms, 686 k-points, bands at 342 k-points, spin-polarised): 33 s on 16 vCPUs (AMD EPYC).", "r²SCAN single point with density of states (8 atoms, 160 k-points, 1,280-point k-mesh for the density of states, spin-polarised): 9 s on 16 vCPUs (AMD EPYC).", "r²SCAN+SOC single point with density of states (8 atoms, 160 k-points, 1,280-point k-mesh for the density of states): 2.4 min on 16 vCPUs (AMD EPYC).", "Together these used 2.3 vCPU-hours."]}}